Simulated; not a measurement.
{"formula": "C11H9BrN2O2", "space_group": "P-1", "property": "spin–orbit splittings at the band edges", "method": {"name": "r²SCAN with spin–orbit coupling", "program": "dft", "known_error": "In our tests on 11 semiconductors with no atom heavier than tellurium, r²SCAN's split-off energies were typically 5% under the measured ones (in Carrier and Wei, arXiv:cond-mat/0403409), while its gaps are usually too narrow, and its spin splittings have had only one test against measurement (Sakano et al., arXiv:1205.3005)."}, "notes": ["The bands, and so the gap, were made self-consistent with spin–orbit coupling, with no atom moved.", "The crystal has an inversion, which with time reversal keeps every level twofold, so no band's spins are split.", "Coordinates of k are in the reciprocal axes of the conventional cell.", "The remaining notes are on the crystal's structure and ground state.", "In a crystal of molecules, the gap in r²SCAN+rVV10 was typically 35 to 45% narrower than by G₀W₀ in our tests."], "values": {"r²SCAN_gap_without_the_coupling_eV": 3.18, "r²SCAN_gap_with_the_coupling_eV": 3.18, "valence_top_at": "near k = (0.46, −0.21, 0)", "conduction_bottom_at": "near k = (0.5, 0.13, 0.08)", "valence_spin_splitting_meV": 0, "valence_spin_splitting_coefficient_α_eV_Å": 0, "conduction_spin_splitting_meV": 0, "conduction_spin_splitting_coefficient_α_eV_Å": 0}, "structure": {"cell": {"a": 5.205, "b": 10.125, "c": 11.05, "alpha": 70.28, "beta": 75.69, "gamma": 75.5}, "sites": [["C", "2i", 0.0008, 0.2071, 0.408], ["C", "2i", 0.0789, 0.5003, 0.7615], ["C", "2i", 0.0962, 0.4452, 0.3384], ["C", "2i", 0.1348, 0.3056, 0.4192], ["C", "2i", 0.2155, 0.9388, 0.1663], ["C", "2i", 0.2411, 0.0775, 0.0913], ["C", "2i", 0.3045, 0.2651, 0.5186], ["C", "2i", 0.354, 0.8652, 0.269], ["C", "2i", 0.4141, 0.1404, 0.1222], ["C", "2i", 0.4444, 0.9285, 0.7766], ["C", "2i", 0.4751, 0.0678, 0.7013], ["H", "2i", 0.0321, 0.5572, 0.1461], ["H", "2i", 0.0831, 0.8856, 0.1447], ["H", "2i", 0.1518, 0.5847, 0.7758], ["H", "2i", 0.1329, 0.134, 0.0112], ["H", "2i", 0.251, 0.4237, 0.731], ["H", "2i", 0.2263, 0.0627, 0.5863], ["H", "2i", 0.3231, 0.4868, 0.4226], ["H", "2i", 0.3117, 0.8764, 0.7546], ["H", "2i", 0.3275, 0.7582, 0.3251], ["O", "2i", 0.214, 0.5399, 0.3486], ["O", "2i", 0.4187, 0.3562, 0.527], ["N", "2i", 0.1079, 0.8766, 0.5983], ["N", "2i", 0.3272, 0.13, 0.5992], ["Br", "2i", 0.4665, 0.3286, 0.0208]], "relaxed_in": "r²SCAN+rVV10", "starting_structure": "a measured one from the Crystallography Open Database"}, "ground_state": {"method": "r²SCAN+rVV10", "program": "dft", "energy_above_hull_meV_per_atom": 278, "magnetic_order": "none"}, "notes_on_the_results": {"notes": ["Without the coupling, neither edge is a threefold level that lies clear of the other bands, so no split-off energy is given.", "The remaining notes are on the crystal's structure and ground state.", "Its volume ends 7% smaller than in the measured structure from which it began. The calculation leaves out thermal and zero-point expansion."]}, "run_times": {"this_property": ["r²SCAN single point, 2 runs (50 atoms): 6 s (20 k-points) and 16 s (84 k-points) on 16 vCPUs (AMD EPYC).", "r²SCAN single point with band energies, 3 runs (50 atoms, 20 k-points): from 9 s (bands at 45 k-points) to 20 s (bands at 82 k-points) on 16 vCPUs (AMD EPYC), summing to 40 s.", "r²SCAN+SOC single point with band energies (50 atoms, 20 k-points, with a search for the band edges over many further k-points): 26 s on 16 vCPUs (AMD EPYC).", "Together these used 23 vCPU-minutes."]}}